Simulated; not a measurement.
{"film": "amorphous In–Ga–Zn oxide (In:Ga:Zn = 1:2:1)", "defect": "one added H", "method": "Plane-wave PAW DFT in VASP 6.6.1, with the potentials In_d, Ga_d_GW, Zn, O and H, at 450 eV, in a periodic amorphous cell of about 72 metal atoms, made self-consistent at the one k-point (¼, ¼, ¼). Each run begins with a rough one in PBEsol, which in a charged cell gives a BRMIX warning, as it starts from neutral atoms. Every run is a single point at a structure that r²SCAN relaxed in our DFT code, in a cell that a learned potential had quenched. A defect's structure is a minimum from a search about one site. It needn't be the lowest there, nor its charge the stable one. The cell has one defect for about 100 O, and a uniform background cancels any charge. Its O are matched to the perfect film's by the least movement, which also names any vacant site, and a distance from the defect is from the nearest of that site and its H. r²SCAN and LAK are meta-GGAs, and HSE06 is a screened hybrid. A shift is a core electron's binding energy, as XPS sees it, less its element's mean in the perfect cell. An initial-state shift has no hole, and is that of the depth of r²SCAN's 1s level, for the metals too. A shift with the hole comes from the cost in total energy of taking an electron from one atom's O 1s, In 3d, Ga 2p or Zn 2p shell and out of the cell, while the valence electrons relax, without spin, and the atoms and the other core electrons are held. That cost less the 1s level's depth is set against its mean over eight O, or two atoms of that metal, drawn at random from the perfect cell, and the difference is added to the initial-state shift. A defect's cell is aligned with the perfect one on the levels of the half of the atoms that lie furthest from the defect. The atoms described are any hydroxyl's O, the nearest metal to any H on metal and, where electrons are trapped, the nearby metal or pair of metals whose spheres gain most s electrons in r²SCAN. Beside an H, those must also match the metals that hold the electrons in our DFT code. If that leaves no O or no metal, the most changed one is added, which is that within 4 Å whose 1s level the defect moves most, up or down. In, Ga and Zn count as bonded to O within 2.65, 2.35 and 2.5 Å, and to H within 2.45, 2.2 and 2.25, and H to O within 1.3.", "film's_making": "The film is modelled by 8 cubic, periodic and stoichiometric cells of 171 atoms, with no surface and no hydrogen of their own. A learned potential cooled each from a melt, at 10 K/ps from 1,900 to 700 K, at no pressure. r²SCAN relaxed the cells to zero pressure, though a cube keeps a shear stress of about 1 GPa, and aged them: it put a vacancy (neutral, and +2) or a proton at each O, or a hydride beside each metal atom, relaxed, undid that and relaxed again, and kept any form that was over 0.04 eV lower with no O–O or metal–metal bond. A wider search can still find lower ones. A sputtered or ALD film isn't made so, and its structure may differ.", "known_errors": "An initial-state shift can have the wrong sign beside a defect: in our first 450 or so defects, r²SCAN's hole added 0.4 to 1.0 eV at a hydroxyl, and took 0.3 to 1.0 eV from a metal with trapped electrons, 0.2 ± 0.1 from a hydride's metal and 0.1 ± 0.2 from an O beside a vacancy. Beside a charged defect that was alone, with no free carriers, the shifts would be roughly 0.2 eV higher for each positive charge and lower for each negative one, which can be 100% of them, and that isn't added. The few drawn atoms leave the zero of the shifts with a hole unsure by about 0.04 eV, or 8% of a shift of 0.5 eV. In five defects' cells, a cutoff of 600 eV or four k-points moved r²SCAN's shifts by at most 0.01 eV, or 2% of their mean size. Between gases, such shifts were within about 5% of those of PySCF with all electrons, though each metal had only two or three gases. No larger cell was tried, and no second code has repeated a film.", "lab_check": "Against hydroxyls' measured O 1s shifts in eight crystalline hydroxides and oxyhydroxides, r²SCAN's were 14% (0.16 eV) off on average, mostly too small, which passes our bar of 25%. LAK's and HSE06's were 12% off. In amorphous InGaZnO₄, ZnGa₂O₄ and ZnAl₂O₄, seven separations of O 1s from a metal's line, less the same in that metal's own oxide, were 92% (0.23 eV) off in r²SCAN, which misses that bar, though the sources themselves scatter by 0.1 to 0.3 eV. The shifts of metal–metal bonds in GaSe and InSe had the right sign and were 33% too small, but are too few for a test. No shift at a vacancy or a hydride was checked.", "series": "XPS shifts: added H atoms in amorphous In–Ga–Zn oxide (In:Ga:Zn = 1:2:1)", "cell": {"name": "cell 1, site 142", "atoms_with_no_defect": "In18 Ga36 Zn18 O99", "side_Å": 12.86, "film's_density_g/cm³": 5.66}, "charge": "−1", "hydrogen_is": "a hydroxyl", "atoms_within_4_Å_of_the_defect_or_described_below,_by_their_numbers_in_this_cell,_xyz_in_Å": "H 171: 0.00 0.00 0.00; O 106: -0.15 -0.50 0.86; O 94: 0.04 0.15 -1.55; Ga 47: 1.22 0.08 1.98; O 124: 2.29 0.48 0.26; In 15: -0.29 -2.03 -1.25; Ga 33: 1.81 0.56 -1.77; Zn 54: -1.43 1.30 -1.75; In 7: -2.27 -0.69 1.14; O 84: -2.82 0.84 -0.24; O 170: -2.30 -1.91 -0.54; O 156: 0.92 1.84 2.47; O 162: -2.11 1.16 2.34; O 122: 2.45 -1.20 -2.22; O 142: 2.03 2.51 -1.45; O 108: -1.30 3.14 -1.05; O 96: 0.48 -1.00 3.56; In 14: -2.54 2.71 0.68; O 140: 2.72 -0.85 2.58; O 126: -1.14 -1.75 -3.23; O 88: -1.90 -2.23 2.55; Ga 18: -0.78 2.31 3.08; Ga 36: 3.43 1.97 0.02", "about_this_form": ["Its H is bonded as at charge +1, and metals nearby trap the two further electrons. Except in Ga-rich films with no In, such forms nearly always lie over their site's form at +1 in HSE06, even with the Fermi level at the conduction edge.", "The film doesn't go back once this defect is undone, so its changes include a lasting rearrangement."], "atoms": [{"line": "O 1s of atom 106", "is": "a hydroxyl's O", "neighbours_(and_how_many_O_each_metal_has)": "Ga at 1.86 Å (5 O), In at 2.14 Å (6 O), In at 2.61 Å (4 O); H at 1.006 Å", "from_the_defect_Å": 1.01, "in_the_perfect_film": "Ga at 1.80 Å (4 O), In at 2.14 Å (6 O), In at 2.15 Å (5 O)", "moved_from_there_Å": 0.16, "initial-state_shift_in_r²SCAN_eV": 0.5, "of_which_the_change_from_the_perfect_film_eV": 0.88, "shift_with_the_hole_eV": {"r²SCAN": 0.98, "LAK": 1.08, "HSE06": 0.97}}, {"line": "In 3d of atom 15", "is": "a metal with a share of the trapped electrons", "neighbours": "O at 2.14, 2.17, 2.23 and 2.61 Å; nearest metal Zn at 2.66 Å", "from_the_defect_Å": 2.4, "in_the_perfect_film": "O at 2.05, 2.11, 2.12, 2.13 and 2.15 Å; nearest metal In at 3.09 Å", "moved_from_there_Å": 0.65, "s_electrons_gained_in_r²SCAN": 0.21, "initial-state_shift_in_r²SCAN_eV": 0.11, "of_which_the_change_from_the_perfect_film_eV": 0.61, "shift_with_the_hole_eV": {"r²SCAN": -0.45, "LAK": -0.43, "HSE06": -0.5}}], "other_atoms_within_4_Å": {"columns": "the atom (and its neighbours), its distance from the defect in Å, its initial-state shift in r²SCAN, and the change in that from the perfect film, in eV", "rows": ["O 94 (InGaZn) 1.55 -0.08 0.20", "Ga 47 (5 O, was 4 O) 2.33 0.08 -0.08", "O 124 (Ga3, was Ga2Zn) 2.36 -0.50 -0.63", "Ga 33 (5 O, was 4 O) 2.59 0.12 0.12", "Zn 54 (4 O, was 5 O) 2.60 0.39 0.37", "In 7 (6 O) 2.63 -0.35 0.27", "O 84 (In2GaZn) 2.96 0.12 0.45", "O 170 (In3) 3.04 -0.54 0.10", "O 156 (InGa2) 3.21 0.40 -0.16", "O 162 (In3Ga) 3.36 0.26 0.09", "O 122 (Ga2Zn, was InZn2) 3.52 0.19 0.56", "O 142 (In2Ga2, was InGa2) 3.54 -0.09 -0.52", "O 108 (In2GaZn) 3.56 0.32 0.33", "O 96 (Ga3) 3.73 -0.38 -0.50", "In 14 (6 O) 3.78 0.05 0.34", "O 140 (Ga3) 3.84 0.41 -0.25", "O 126 (InGa2) 3.85 -0.04 0.05", "O 88 (InGa2Zn) 3.89 0.11 -0.04", "Ga 18 (4 O) 3.92 -0.06 0.05", "Ga 36 (5 O, was 4 O) 3.95 -0.36 -0.67"]}, "initial-state_shifts_in_r²SCAN_of_the_cell's_98_O_other_than_a_hydroxyl's": {"mean_change_from_the_perfect_film_of_the_13_within_4_Å_eV": -0.03, "greatest_eV": {"here": 0.8, "at_the_same_sites_in_the_perfect_film": 0.74}, "number_over_+0.8_eV": {"here": 1, "at_the_same_sites_in_the_perfect_film": 0}}, "rough_addition_to_the_shifts_beside_the_defect_if_it_were_alone,_with_no_background_or_free_carriers,_as_a_point_charge_in_the_film's_calculated_static_permittivity_eV": -0.21, "mean_seconds_for_one_hole_on_16_vCPUs,_with_the_last_two_starting_from_r²SCAN's_orbitals": {"the start in PBEsol": 320, "r²SCAN": 564, "LAK": 621, "HSE06": 3638}, "run_times": ["r²SCAN ground state, with core levels and field gradients, in VASP, 2 runs (171 to 172 atoms): 694 to 1,004 s each on 16 vCPUs (AMD EPYC).", "single points with a core hole in r²SCAN, then LAK, then HSE06, in VASP, 2 runs (172 atoms): 4,628 to 5,666 s each on 16 vCPUs (AMD EPYC).", "LAK ground state, with core levels and field gradients, in VASP (172 atoms): 635 s on 16 vCPUs (Intel Xeon).", "HSE06 ground state, with core levels and field gradients, in VASP (172 atoms): 4,432 s on 16 vCPUs (AMD EPYC)."]}